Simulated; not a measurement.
{"formula": "Ti4CoPd3", "space_group": "P4/mmm", "property": "optical response and colour of a metal", "method": {"name": "r²SCAN", "program": "dft", "known_error": "In our tests on 21 metals, its reflectance near 633 nm missed the measured one by 4 percentage points in the median, but by 19 to 28 in copper, TiN and AuAl₂, and in an earlier test by 38 in VN."}, "notes": ["The spectrum is that of independent particles, without local fields or spin–orbit coupling. The free electrons' damping isn't calculated, but taken as 0.1 eV. The transitions between bands are smeared by 0.1 eV, and their lifetimes, which would smooth peaks and dips, are left out.", "A reflectance is a flat surface's at normal incidence, and the colour is that of its mirror reflection in daylight. They and ε are means over polarisations. The film is free-standing and has that mean ε, and the sunlight is AM1.5G. The sphere is far smaller than the wavelength, and a value for a range is a mean over photon energy. The dip is the lowest clear local minimum from 390 to 750 nm, and its place is only rough.", "These are the figures of the magnetic order that is given, and can change much with that order. The plasma energy and colour can be far off if the moments are false. Its magnetic order, with its orbitals, has less symmetry than the structure, and so adds to any difference between polarisations. Domains, or warmth, would average that part out.", "The lowest plasmon is taken as the first energy at which ε₁ rises through zero with an ε₂ under 2, or under 5 if that zero is sharp. The strongest peak of energy loss can lie far higher. Over 8 eV ε₁ often grazes zero, so the plasmon can be many eV wide, and another zero could have counted. Its energy hasn't been tested against measurement.", "The remaining notes are on the crystal's structure and ground state.", "r²SCAN puts the magnetic metals Cr, Fe and Co too low in energy beside many of their compounds, so one that has been made can seem unstable, most of all where that element is among its competing phases.", "r²SCAN can give a metal moments that are too large, or that the real one lacks, and can choose the wrong order."], "caution": "The crystal's structure or ground state is in some doubt; see the notes after the results.", "values": {"unscreened_plasma_energy_of_free_electrons_eV": 3.86, "least_unscreened_plasma_energy_over_polarisations_eV": 3.1, "polarisation_of_plasmon_and_onset": "across c", "lowest_plasmon_eV": 11.53, "interband_onset_eV": null, "reflectance_percent": {"450 nm": 46, "550 nm": 45, "633 nm": 53, "650 nm": 54}, "permittivity_at_633_nm": {"ε1": -3.0, "ε2": 15}, "dip_in_reflectance": {"wavelength_nm": 520, "reflectance_percent": 44}, "interband_ε2": {"0.5 eV": 99, "0.75 eV": 71, "1 eV": 40, "1.25 eV": 27, "1.5 eV": 20, "2 eV": 14, "3 eV": 16, "5 eV": 11}, "plasmonic_quality_−ε1/ε2_at_633_nm": 0.2, "colour_CIELAB": {"L*": 74, "a*": 5, "b*": 1, "C*": 5}, "sunlight_absorbed_by_an_opaque_piece_percent": 39, "daylight_through_a_10_nm_film_percent": 32, "width_of_hyperbolic_range_eV": 0.0, "absorption_of_a_small_sphere_in_water_um2_per_um3": {"400 to 700 nm": 16, "700 to 1350 nm": 5.5}, "mean_interband_ε2_from_800_to_2500_nm": 48}, "structure": {"cell": {"a": 2.874, "c": 14.455}, "sites": [["Ti", "2g", 0, 0, 0.1074], ["Ti", "2g", 0, 0, 0.3693], ["Co", "1c", 0.5, 0.5, 0], ["Pd", "1d", 0.5, 0.5, 0.5], ["Pd", "2h", 0.5, 0.5, 0.236]], "relaxed_in": "r²SCAN", "starting_structure": "a calculated one from the Alexandria database"}, "ground_state": {"method": "r²SCAN", "program": "dft", "energy_above_hull_meV_per_atom": 31, "magnetic_order": "ferrimagnetic", "kind_of_order_is_decided_in_this_method": false}, "notes_on_the_results": {"notes": ["The free electrons' plasma energy is 3.86 eV (4.2 across c and 3.1 along c). The plasmon is given for light polarised across c, where the crystal conducts best. That polarisation's ε₁ first rises through zero at 2.21 eV, but with an ε₂ of 14 that is too damped to count as a plasmon. The lowest zero that is sharp, or has little loss, is the plasmon at 11.53 eV.", "Up to 8 eV, the mean ε₂ of the transitions between bands has a local peak of 16 at 3.1 eV. For light polarised across c, the ε₂ of the transitions between bands is already over 1 at 0.3 eV, the lowest energy that is looked at, so no onset is given. A clear window, in which it stays under 1 just above the plasmon, is looked for only where the plasmon lies under 5 eV.", "At 633 nm, depending on the polarisation, it reflects 55% across c and 47% along c, a contrast of 9 points by the unrounded values.", "The absorption of a small sphere of it in water has no strong, clear peak between 0.5 and 5 eV, but rises to 52 μm² per μm³ by 5 eV. The sphere's plasmon needs ε₁ near −3.5 and a small ε₂.", "From 3.31 eV to 4.60 eV, ε₁ is negative for one polarisation and positive for another, and that is the widest of several such stretches. But to count as hyperbolic it has to be larger in size than ε₂ in both, and no such range is 0.05 eV wide. Within that stretch it comes nearest at 4.30 eV, where ε is −3.4 + 13i across c and 4.0 + 15i along c.", "The remaining notes are on the crystal's structure and ground state.", "The magnetic order is undecided, since the lowest states are too close to rank with confidence.", "In its magnetic order, a distortion shifts atoms by up to 0.01 Å, which is averaged out in the structure that is given."]}, "run_times": {"this_property": ["r²SCAN single point with independent-particle optics (8 atoms, 784 k-points, 139 bands, k·p interpolation between the k-points, spin-polarised): 6.0 min on 4 vCPUs (AMD EPYC)."]}}